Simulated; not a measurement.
{"formula": "Ba2LaCu3O7", "space_group": "P4mm", "property": "plasma frequency and Fermi velocity", "method": {"name": "r²SCAN", "program": "The DFT code and BoltzTraP2 26.3.1", "known_error": "In our tests on 28 metals, its plasma frequencies missed the measured ones by 13% in the median and were mostly too high, most of all in the magnets Fe and FeSn, at 1.7 and 2.6 times the measured."}, "notes": ["BoltzTraP2 interpolated the bands from 400 irreducible k-points. The sums over the Fermi surface are at 300 K, without spin–orbit coupling. The plasma frequency is Drude's, unscreened. All electrons are taken to have one mean free path λ, which isn't calculated. Correlations that make electrons heavier are left out.", "These are the figures of the magnetic order that is given, and can change much with that order.", "The remaining notes are on the crystal's structure and ground state.", "Without a U, r²SCAN can turn an insulating oxide or halide with moments into a metal.", "r²SCAN can give a metal moments that are too large, or that the real one lacks, and can choose the wrong order."], "caution": "Some of these results are doubtful; see the notes after them.", "structure": {"cell": {"a": 3.944, "c": 11.549}, "sites": [["Ba", "1a", 0, 0, 0], ["Ba", "1a", 0, 0, 0.3342], ["La", "1a", 0, 0, 0.6643], ["Cu", "1b", 0.5, 0.5, 0.1608], ["Cu", "1b", 0.5, 0.5, 0.5161], ["Cu", "1b", 0.5, 0.5, 0.8201], ["O", "1b", 0.5, 0.5, 0.9909], ["O", "2c", 0.5, 0, 0.184], ["O", "2c", 0.5, 0, 0.5202], ["O", "2c", 0.5, 0, 0.7917]], "relaxed_in": "r²SCAN", "starting_structure": "a calculated one from the Materials Project"}, "values": {"plasma_frequency_eV": 1.53, "rms_fermi_velocity_1e5_m_per_s": 3.6, "resistivity_times_mean_free_path_1e-16_ohm_m2": 79.0, "lowest_plasma_frequency_eV": 0.04, "highest_plasma_frequency_eV": 1.87, "resistivity_times_mean_free_path_along_best_axis_1e-16_ohm_m2": 52.7, "resistivity_times_mean_free_path_along_worst_axis_1e-16_ohm_m2": null}, "ground_state": {"method": "r²SCAN", "program": "dft", "energy_above_hull_meV_per_atom": 52, "magnetic_order": "antiferromagnetic"}, "notes_on_the_results": {"notes": ["The plasma frequency is 1.87 eV in the ab plane and 0.04 along c, with a root mean square of 1.53. On their own k-mesh, these sums have 0.095 states per eV and atom at the Fermi level.", "The resistivity times λ is 52.7 × 10⁻¹⁶ Ω m² in the ab plane and 41000 along c, with a harmonic mean of 79.0. A product of over 999 isn't given as a value, since it is only rough, and the k-mesh's noise can make it far too low.", "A plasma frequency under 0.2 eV may be mostly the k-mesh's noise.", "The remaining notes are on the crystal's structure and ground state.", "Another structure of this formula, one from the Materials Project in space group Pmmm, lies 46 meV per atom below the crystal."]}, "run_times": {"this_property": ["r²SCAN single point with band energies, 8 runs (26 atoms, 294 k-points, spin-polarised): from 59 s (bands at 30 k-points) to 5.0 min (bands at 320 k-points) on 16 vCPUs (Intel Xeon), summing to 25 min.", "BoltzTraP2, band interpolation and Boltzmann transport, 4 runs (26 atoms, 14 bands): from 3 s (72 irreducible k-points) to 4 s (400 irreducible k-points) on 4 vCPUs (AMD EPYC), summing to 15 s.", "Together these used 6.6 vCPU-hours."]}}